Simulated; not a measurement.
{"material": "amorphous Al₃₆Si₃₄Y₃₀ oxynitride with 11% N", "family": "silicate glasses and oxynitrides", "design": {"base": "Al", "second": "Y", "second_percent": 30, "third": "Si", "third_percent": 34, "fourth": null, "fourth_percent": 0, "nitrogen": 11}, "nominal_atomic_percent": {"Al": 13.94, "N": 6.74, "O": 54.54, "Si": 13.16, "Y": 11.61}, "method": "One cell of this glass, which learned potentials quenched from the melt and DFT then relaxed. One cell's values scatter about the glass's. Springs kept the hot anions from pairing. So fast a quench leaves more disorder than a real glass has, and the composition may really crystallise or unmix. VASP then calculated the cells in r²SCAN+rVV10 at one k-point, without spin. A cell counts as relaxed if no force is over 0.15 eV/Å. A learned potential proposes how the ions follow a strain or a field, and directions in which it slides are pinned. That can leave one cell's modulus a fifth too high. The moduli are Voigt's averages, an upper bound. Neighbours are counted within 1.32 times the cation's usual distance to its three nearest anions, and their means are over the cations. The mean bond length averages each kind of bond's median. The formation energy is from the elements' crystals and molecules, whose runs had their own cutoff and k-meshes, with no correction. The electrons' responses are plain r²SCAN's. The spectrum is of independent electrons on a finer mesh, with the empty bands raised by HSE06's shift. Tauc's line is fitted where α is 30,000 to 200,000 per cm, and no gap is given where it ends well below the cells' lowest transitions. The index is at 633 nm, from ε∞ in a finite field, with that spectrum's dispersion.", "check_against_measurements": {"summary": "Against measurements on dense films and bulk glasses of oxides and oxynitrides, this method's mean error, and its root-mean-square error in a change, were: density 1% low and 5% (45 cases); Young's modulus 18% low and 21% (29 cases); index 1% high and 3% (34 cases); dielectric constant κ 3% low and 37% (76 cases); Tauc gap 13% low and 23% (31 cases, and 1 with no value). Over amorphous materials of all sorts, they were 1% high and 2% for 50 bond lengths, and 1% high and 13% for 53 coordination numbers. No formation energy or thermal conductivity was compared.", "properties": {"density": {"bar": "met", "least_change_taken_as_resolved": "12%"}, "Young's modulus": {"bar": "missed, with an error in a change of 21% (23% among films), against a bar of 11% and 64% for predicting no change", "least_change_taken_as_resolved": "26%"}, "refractive index": {"bar": "missed, with an error in a change of 4.1% among films, against a bar of 3.5% and 19% for predicting no change", "least_change_taken_as_resolved": "7%"}, "dielectric constant κ": {"bar": "missed, with an error in a change of 37% (45% among films), against a bar of 15% and 90% for predicting no change", "least_change_taken_as_resolved": "57%"}, "Tauc gap": {"bar": "missed, with an error in a change of 23%, against a bar of 9% and 39% for predicting no change", "least_change_taken_as_resolved": "26%"}, "mean bond length": {"bar": "missed, with an error in a change of 2.7% among films, against a bar of 2% and 22% for predicting no change", "least_change_taken_as_resolved": "4%"}, "mean coordination number": {"bar": "missed, with an error in a change of 13% (15% among films), against a bar of 10% and 69% for predicting no change", "least_change_taken_as_resolved": "17%"}}}, "atoms_in_the_cell": {"Al": 14, "N": 7, "O": 53, "Si": 13, "Y": 11}, "density_g_per_cm3": 3.549, "youngs_modulus_gpa": 99.978, "mean_coordination": 4.737, "mean_bond_length_angstrom": 1.95, "formation_energy_ev_per_atom": -3.067, "static_dielectric_constant": 8.935, "refractive_index": 1.762, "tauc_gap_ev": 5.106, "bulk_modulus_gpa": 72.44, "shear_modulus_gpa": 39.362, "electronic_dielectric_constant": 3.042, "hse06_gap_between_levels_at_gamma_ev": 4.464, "failures": [], "structure_from_the_learned_potential": {"cubic_cell_side_angstrom": 10.786, "positions_angstrom": {"Al": [[6.716, 9.57, 3.318], [0.42, 3.682, 9.719], [7.392, 4.246, 9.357], [1.908, 4.599, 6.938], [1.779, 2.958, 1.324], [0.041, 9.767, 4.567], [0.816, 0.778, 8.828], [0.477, 1.428, 2.94], [1.937, 1.578, 5.734], [3.95, 10.041, 4.487], [5.32, 1.077, 2.056], [3.085, 8.056, 8.751], [10.724, 9.154, 7.307], [0.625, 8.198, 10.216]], "N": [[7.538, 0.132, 4.31], [4.108, 4.901, 4.109], [1.717, 1.183, 1.638], [0.415, 9.733, 0.332], [5.479, 1.613, 8.461], [8.572, 3.688, 8.043], [3.111, 8.269, 4.382]], "O": [[10.508, 4.665, 0.161], [10.562, 2.087, 9.421], [9.654, 0.647, 2.633], [3.345, 4.09, 7.851], [1.698, 3.391, 5.654], [9.438, 8.066, 6.921], [5.518, 4.835, 1.885], [7.254, 0.252, 10.01], [9.807, 10.349, 5.898], [4.753, 2.469, 2.89], [5.807, 4.679, 8.834], [4.97, 1.248, 0.319], [9.247, 6.18, 8.535], [6.801, 5.195, 4.519], [2.201, 0.432, 9.858], [5.793, 3.223, 5.748], [10.308, 10.542, 8.329], [0.972, 9.295, 3.059], [7.124, 2.789, 10.383], [1.001, 8.811, 5.855], [7.298, 6.902, 6.71], [1.06, 8.318, 8.497], [5.057, 10.364, 3.018], [2.398, 7.694, 10.404], [0.852, 6.724, 3.678], [8.156, 1.52, 6.415], [7.082, 1.47, 2.027], [4.918, 7.805, 0.986], [1.994, 6.174, 6.1], [1.851, 1.41, 7.515], [8.936, 5.659, 2.19], [3.456, 0.819, 5.228], [4.968, 5.661, 6.497], [6.593, 7.935, 3.943], [2.726, 7.309, 2.053], [5.186, 9.772, 5.652], [0.814, 0.778, 4.564], [10.061, 7.269, 0.29], [0.485, 4.54, 8.084], [9.603, 5.16, 6.009], [1.99, 3.313, 10.383], [0.596, 3.204, 2.732], [7.303, 10.091, 6.987], [4.602, 9.01, 9.142], [2.896, 4.146, 1.994], [3.123, 9.759, 1.035], [3.306, 8.337, 7.015], [7.458, 8.096, 8.979], [9.46, 8.699, 3.928], [8.458, 2.78, 3.655], [7.995, 5.239, 10.725], [7.422, 9.342, 1.698], [3.905, 6.493, 8.699]], "Si": [[8.344, 7.365, 7.861], [6.162, 1.469, 9.983], [1.785, 10.665, 0.602], [1.818, 7.933, 3.273], [4.554, 5.226, 8.037], [9.668, 4.891, 7.629], [5.372, 4.707, 5.23], [4.355, 3.992, 2.679], [3.363, 8.188, 0.826], [9.42, 5.775, 0.626], [8.251, 10.743, 5.854], [8.207, 1.232, 3.188], [2.34, 7.785, 5.871]], "Y": [[6.335, 9.066, 10.509], [8.029, 3.558, 5.684], [5.6, 1.055, 6.333], [5.64, 8.394, 7.194], [3.431, 2.119, 9.093], [7.49, 3.921, 1.819], [1.665, 4.756, 3.891], [5.012, 6.838, 3.038], [8.501, 6.953, 4.76], [9.635, 9.151, 1.787], [8.659, 1.306, 8.591]]}}, "structure_relaxed_by_dft": {"cubic_cell_side_angstrom": 10.765, "positions_angstrom": {"Al": [[6.713, 9.561, 3.33], [0.43, 3.67, 9.701], [7.319, 4.275, 9.334], [1.913, 4.581, 6.907], [1.803, 2.957, 1.32], [0.071, 9.767, 4.556], [0.797, 0.754, 8.811], [0.482, 1.434, 2.904], [1.913, 1.587, 5.709], [3.931, 10.038, 4.483], [5.29, 1.087, 2.067], [3.021, 7.922, 8.718], [10.704, 9.152, 7.273], [0.616, 8.19, 10.191]], "N": [[7.545, 0.156, 4.299], [4.094, 4.916, 4.141], [1.756, 1.181, 1.635], [0.436, 9.716, 0.341], [5.488, 1.595, 8.451], [8.522, 3.724, 8.04], [3.12, 8.257, 4.372]], "O": [[10.448, 4.646, 0.139], [10.542, 2.075, 9.413], [9.636, 0.669, 2.586], [3.382, 3.922, 7.69], [1.675, 3.383, 5.612], [9.435, 8.047, 6.852], [5.518, 4.836, 1.915], [7.233, 0.254, 10.027], [9.816, 10.342, 5.895], [4.775, 2.476, 2.939], [5.709, 4.757, 8.904], [4.938, 1.284, 0.334], [9.331, 6.198, 8.515], [6.773, 5.246, 4.542], [2.201, 0.405, 9.819], [5.782, 3.272, 5.796], [10.255, 10.499, 8.335], [0.998, 9.305, 3.048], [7.094, 2.813, 10.372], [1.034, 8.817, 5.847], [7.315, 6.849, 6.738], [1.054, 8.295, 8.466], [5.054, 10.349, 3.028], [2.373, 7.68, 10.403], [0.831, 6.737, 3.636], [8.169, 1.546, 6.403], [7.058, 1.45, 2.003], [4.94, 7.762, 0.992], [1.962, 6.148, 6.039], [1.808, 1.373, 7.477], [8.9, 5.662, 2.172], [3.434, 0.841, 5.201], [4.951, 5.718, 6.549], [6.581, 7.953, 4.014], [2.753, 7.294, 2.054], [5.158, 9.786, 5.662], [0.796, 0.791, 4.534], [10.036, 7.268, 0.279], [0.499, 4.487, 8.054], [9.616, 5.14, 5.989], [2.006, 3.312, 10.357], [0.588, 3.206, 2.692], [7.307, 10.079, 6.957], [4.623, 8.739, 9.13], [2.908, 4.131, 2.016], [3.169, 9.736, 1.015], [3.334, 8.248, 7.006], [7.538, 8.115, 8.974], [9.461, 8.71, 3.927], [8.421, 2.797, 3.628], [7.949, 5.28, 10.679], [7.411, 9.289, 1.714], [3.455, 6.221, 8.652]], "Si": [[8.383, 7.352, 7.85], [6.143, 1.475, 9.989], [1.813, 10.639, 0.602], [1.83, 7.931, 3.251], [4.445, 5.163, 8.03], [9.668, 4.88, 7.615], [5.353, 4.754, 5.269], [4.358, 3.998, 2.723], [3.385, 8.157, 0.808], [9.387, 5.781, 0.605], [8.262, 10.751, 5.84], [8.194, 1.244, 3.16], [2.347, 7.758, 5.849]], "Y": [[6.354, 9.015, 10.498], [8.011, 3.582, 5.659], [5.59, 1.082, 6.306], [5.669, 8.367, 7.139], [3.417, 2.087, 9.065], [7.472, 3.916, 1.784], [1.625, 4.759, 3.873], [5.032, 6.839, 3.046], [8.52, 6.961, 4.77], [9.634, 9.133, 1.785], [8.622, 1.325, 8.594]]}}, "run_times": ["melt and quench on the learned potential PET-MAD-S 1.6 (with VASP's single points, to correct its pressure), 6 runs (98 to 101 atoms): 3,329 to 7,121 s each on 4 vCPUs (AMD EPYC, Intel Xeon).", "r²SCAN+rVV10 relaxation in VASP, 6 runs (98 to 101 atoms): 250 to 764 s each on 16 vCPUs (AMD EPYC, Intel Xeon).", "r²SCAN response to a field in VASP, 4 runs (98 to 101 atoms): 748 to 1,692 s each on 16 vCPUs (AMD EPYC, Intel Xeon).", "r²SCAN+rVV10 force constants in VASP, 4 runs (98 to 101 atoms): 542 to 1,120 s each on 16 vCPUs (AMD EPYC, Intel Xeon).", "r²SCAN+rVV10 elastic constants in VASP, 6 runs (98 to 101 atoms): 649 to 2,998 s each on 16 vCPUs (AMD EPYC).", "HSE06 levels in VASP, 4 runs (98 to 101 atoms): 140 to 505 s each on 16 vCPUs (AMD EPYC, Intel Xeon).", "r²SCAN optical spectrum in VASP, 4 runs (98 to 101 atoms): 486 to 562 s each on 16 vCPUs (AMD EPYC, Intel Xeon)."]}